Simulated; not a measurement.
{"formula": "ZnAlPS", "space_group": "R3m", "property": "surface energy and band edges", "of": {"face": "(0 1 -1 8)", "terminations": ["ZnAlPS, with ZnAlPS at 1.92 Å beneath it as cut", "ZnAlPS, with ZnAlPS at 1.92 Å beneath it as cut"]}, "method": {"name": "r²SCAN on a slab", "program": "dft"}, "notes": ["The cut breaks 2.4 Al–P (2.35 Å), 2.4 Al–S (2.31 Å), 2.4 Zn–P (2.33 Å) and 2.4 Zn–S (2.38 Å) bonds per nm², for the two new faces together.", "The slab's two sides end in the same planes, but their atoms may lie differently, so its energy and stress are their means, and any pair of numbers has one for each.", "The slab is bare and stoichiometric. A learned potential (PET-OMat) chose its cut.", "The remaining notes are on the crystal's structure and ground state.", "The gap in r²SCAN is typically 20 to 30% too narrow, by our tests."], "caution": "Some of these results are doubtful; see the notes after them.", "structure": {"cell": {"a": 3.847, "c": 18.768}, "sites": [["Zn", "3a", 0, 0, 0], ["Al", "3a", 0, 0, 0.4977], ["P", "3a", 0, 0, 0.1243], ["S", "3a", 0, 0, 0.6207]], "relaxed_in": "r²SCAN", "starting_structure": "a calculated one, made by putting other elements into a structure from the Materials Project or the Crystallography Open Database and relaxing it with the learned potential PET-OMat", "slab": {"atoms": 40, "thickness_A": 19.2, "surface_cell": {"a": 3.85, "b": 10.87, "gamma": 90.0}}}, "values": {"mean_surface_energy_J_per_m2": null, "ionisation_energy_eV": null, "electron_affinity_eV": null}, "ground_state": {"method": "r²SCAN", "program": "dft", "energy_above_hull_meV_per_atom": 0, "magnetic_order": "none"}, "notes_on_the_results": {"notes": ["As cut, the slab has an electric field inside, from a polar cut or from charge that passes between its sides, and it wasn't relaxed. Another termination of this face needn't have one. Such a field tilts a slab's levels, and makes its energy depend on its thickness. So its figures are unreliable, and none is given as a value."], "on_the_method": {"known_error": "None applies, since it gives no value."}}, "run_times": {"this_property": ["The learned potential PET-OMat, first guess at the structure, which DFT may not use (4 atoms): 9 s on 4 vCPUs (Intel Xeon).", "The learned potential PET-OMat, screening and relaxations of candidate slabs, 4 runs (at most 128 atoms): from 21 s (1 face) to 2.2 min (12 faces) on 16 vCPUs (AMD EPYC), summing to 3.9 min.", "r²SCAN relaxation in a fixed cell, 5 runs (cell with vacuum): from 14 s (20 atoms, 15 k-points, 6 steps) to 53 s (28 atoms, 60 k-points, 3 steps) on 16 vCPUs (AMD EPYC), summing to 2.4 min.", "r²SCAN single point, 9 runs: from 6 s (4 atoms, 208 k-points) to 59 s (4 atoms, 2,835 k-points) on 4 vCPUs (AMD EPYC), summing to 3.6 min.", "r²SCAN single point, 11 runs (cell with vacuum): from 10 s (20 atoms, 24 k-points) to 2.0 min (36 atoms, 105 k-points) on 16 vCPUs (AMD EPYC), summing to 9.3 min.", "r²SCAN single point with band energies, 2 runs (cell with vacuum): 59 s (40 atoms, 16 k-points, bands at 20 k-points) and 1.9 min (28 atoms, 135 k-points, bands at 35 k-points) on 16 vCPUs (AMD EPYC).", "r²SCAN single point with band energies (4 atoms, 108 k-points, bands at 1 k-point): 6 s on 4 vCPUs (AMD EPYC).", "HSE06 single point (4 atoms, 108 k-points): 6 s on 16 vCPUs (AMD EPYC).", "HSE06 single point, 2 runs (cell with vacuum): 2.2 min (28 atoms, 4 k-points) and 12 min (20 atoms, 24 k-points) on 16 vCPUs (AMD EPYC).", "Together these used 9.0 vCPU-hours.", "These runs were for 5 cuts of its faces together."]}}